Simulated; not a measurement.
{"formula": "Mg14MnSb", "space_group": "P-6m2", "property": "orbital make-up of the electronic states", "method": {"name": "r²SCAN, with Löwdin's projections of the states", "program": "our DFT code", "known_error": "In our tests on 61 crystals, our DFT code and VASP agreed within 0.05 eV on a centre and 1 point on a share nine times in ten, but another choice of orbitals often changes a share by 10 to 60% of itself, and typically moves a centre by 0.1 eV, or by 0.3 for an early metal's d and 0.7 for a metal's p."}, "notes": ["Our DFT code projects the states on free atoms' orbitals, made orthogonal by Löwdin's method, and our own script averages over energy, so counts and shares are approximate.", "A shell's centre is the mean energy of the middle 80% of its filled states, over all its element's atoms, and its marks are the means around their 10% and 90% points. Its count includes its share of the bonds, so a formally empty shell has one too.", "Energies are from the Fermi level, and states are counted down to −12 eV, or −17 for Sb 5s and Sb 5p. A shell may have gaps between its marks, so its centre is a mean and needn't be a level. Weight in a distant band can pull a mark far out, and the centre too.", "Densities of states are of both spins, and are converged to about 5%, except beside narrow peaks and in dips. Those at the Fermi level are averaged over about 0.1 eV, so beside a steep edge they take in its tail.", "These states are calculated without spin–orbit coupling, which would split Sb 5p.", "The remaining notes are on the crystal's structure and ground state.", "r²SCAN can give a metal moments that are too large, or that the real one lacks, and can choose the wrong order."], "caution": "Some of these results are doubtful; see the notes after them.", "values": {"filled_shells": {"Mn 3d": {"electrons_per_atom": 5.6, "centre_eV": -3.47, "lower_mark_eV": -3.9, "upper_mark_eV": -1.4}, "Sb 5s": {"electrons_per_atom": 1.9, "centre_eV": -9.76, "lower_mark_eV": -10.4, "upper_mark_eV": -4.2}, "Sb 5p": {"electrons_per_atom": 4.7, "centre_eV": -3.42, "lower_mark_eV": -5.6, "upper_mark_eV": -1.0}}, "states_at_the_fermi_level_per_eV_per_atom": 0.4, "mean_states_per_eV_per_atom_in_ranges_from_the_fermi_level": {"−1.5 to 0 eV": 0.39, "−0.3 to 0 eV": 0.42, "0 to 0.3 eV": 0.38, "0 to 1.5 eV": 0.45}, "shares_at_the_fermi_level_percent": {"Mn 3d": 11, "Sb 5p": 6, "the rest": 82}, "states_at_the_fermi_level_per_eV_per_atom_of_its_element": {"Mn 3d": 0.72, "Sb 5s": 0.013, "Sb 5p": 0.38}}, "structure": {"cell": {"a": 6.311, "c": 10.209}, "sites": [["Mg", "2g", 0, 0, 0.2489], ["Mg", "3j", 0.8329, 0.1671, 0], ["Mg", "3k", 0.8338, 0.1662, 0.5], ["Mg", "6n", 0.4986, 0.5014, 0.2439], ["Mn", "1c", "1/3", "2/3", 0], ["Sb", "1d", "1/3", "2/3", 0.5]], "relaxed_in": "r²SCAN", "starting_structure": "a calculated one from the Alexandria database"}, "ground_state": {"method": "r²SCAN", "program": "our DFT code", "energy_above_hull_meV_per_atom": 69, "magnetic_order": "antiferromagnetic"}, "notes_on_the_results": {"notes": ["Within 1.5 eV of the Fermi level the density of states, per eV and atom and averaged over about 0.1 eV, is highest (0.61) at the upper end of that range. Within 1.5 eV of the Fermi level it is lowest (0.31) at −0.85 eV.", "The rest of the states lies in shells that aren't named, such as most elements' outer s, or in no orbital, as between the atoms. At the Fermi level it is so large that the named shells are a poor description. Most metals' empty p shells aren't projected on, so their neighbours' counts and shares take in part of that weight."]}, "run_times": {"this_property": ["Our DFT code, r²SCAN single point with density of states (32 atoms, 147 k-points, 576-point k-mesh for the density of states, spin-polarised): 4.0 min on 16 vCPUs (Intel Xeon)."]}}